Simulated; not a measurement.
{"formula": "RbNaBiF6", "space_group": "P-31c", "property": "electric field gradients and quadrupole couplings", "method": {"name": "r²SCAN", "program": "dft", "known_error": "In our tests on 74 crystals, none a known magnet or with a U, 83 quadrupole couplings lay typically 10% from the measured ones, but small ones can be far off, and in four salts with nearly degenerate d orbitals Fe's Mössbauer splittings were mostly 1.6 to 3 times too large."}, "notes": ["The gradients are for atoms at rest. Vzz is the tensor's principal value of largest size. A coupling is the size of eQVzz/h, for the isotope's tabulated quadrupole moment Q (Stone, IAEA, INDC(NDS)-0833, 2021, and for Bi arXiv:2503.19488). The gradients are calculated with harder PAW data than usual, which can change the gradients at elements other than Bi by about a tenth.", "Spin–orbit coupling is left out, which can move the gradients at and beside Bi. In our tests it moved some heavy elements' by next to nothing, and Bi's in Bi₂Se₃ by over half.", "The gradients are those of the magnetic state, whose order, uneven filling of the orbitals or slight distortion can give a site a gradient or an asymmetry that the structure's symmetry forbids. Where it makes a site's atoms differ, the largest is given. An NQR line leaves out the hyperfine field of that order, which would split it.", "The remaining notes are on the crystal's structure and ground state.", "r²SCAN can choose the wrong magnetic order, or give one to a crystal that really has none."], "caution": "The crystal's structure or ground state is in some doubt; see the notes after the results.", "values": {"sites": {"Rb": {"Vzz_1e21_V_per_m2": -1.25, "asymmetry": 0.0, "isotope": "87Rb", "quadrupole_coupling_size_MHz": 4.05, "highest_NQR_line_MHz": 2.02}, "Na": {"Vzz_1e21_V_per_m2": 0.36, "asymmetry": 0.0, "isotope": "23Na", "quadrupole_coupling_size_MHz": 0.907, "highest_NQR_line_MHz": 0.453}, "Bi": {"Vzz_1e21_V_per_m2": 6.26, "asymmetry": 0.0, "Vzz_axis": "along c", "isotope": "209Bi", "quadrupole_coupling_size_MHz": 63.9, "highest_NQR_line_MHz": 10.7}, "F": {"Vzz_1e21_V_per_m2": 11.2, "asymmetry": 0.06}}}, "structure": {"cell": {"a": 5.962, "c": 11.751}, "sites": [["Rb", "2b", 0, 0, 0], ["Na", "2c", "1/3", "2/3", 0.25], ["Bi", "2d", "2/3", "1/3", 0.25], ["F", "12i", 0.0208, 0.384, 0.6493]], "relaxed_in": "r²SCAN", "starting_structure": "a calculated one from the Alexandria database"}, "ground_state": {"method": "r²SCAN", "program": "dft", "energy_above_hull_meV_per_atom": 72, "magnetic_order": "ferromagnetic", "kind_of_order_is_decided_in_this_method": false}, "notes_on_the_results": {"notes": ["By Löwdin's projections, Bi's p orbital along the axis of Vzz holds 0.43 electrons, and the two across it 0.45 each on average. These counts move charge from anions to cations, so they compare only between sites with like neighbours, and to about 0.03 electron. In our tests an imbalance of under 0.2 electron followed the gradient poorly.", "The remaining notes are on the crystal's structure and ground state.", "The magnetic order is undecided, since a rougher run with opposed spins, which are slight within the atomic spheres, ended near or below parallel spins and wasn't followed up.", "In r²SCAN, a gap as narrow as this crystal's is often half the real one, or less.", "By the formula's charges, its Bi has a partly filled s shell, so in the real crystal those ions may split into two valences, and have no moments. In our tests the lowest forms of BaBiO₃, SrBiO₃ and BiO₂ had two Bi sites and no moments."]}, "run_times": {"this_property": ["r²SCAN single point with electric field gradients (18 atoms, 150 k-points, spin-polarised, 800 eV cutoff): 56 s on 16 vCPUs (Intel Xeon).", "r²SCAN single point (18 atoms, 150 k-points, spin-polarised): 40 s on 16 vCPUs (Intel Xeon).", "Together these used 26 vCPU-minutes."]}}